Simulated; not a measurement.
{"formula": "YbTl", "space_group": "Pm-3m", "property": "surface energy and work function", "of": {"face": "(1 1 1)", "termination": "half a plane of Tl, with Yb at 1.10 Å beneath it as cut"}, "method": {"name": "r²SCAN on a slab", "program": "dft", "known_error": "In our r²SCAN tests, work functions were 0.2 eV too low on average and up to 0.7 (37 faces of 16 crystals), and five elements' mean surface energies within 21% of measurement; compounds' are untested."}, "notes": ["The surface stress is rough: in our test on one face of a metal, it went from 0.8 to 1.9 N/m with the mesh and the thickness.", "The cut leaves half of one plane on each side, and a face that ends in a whole plane can have very different values.", "The cut breaks 24.0 Yb–Tl (3.29 Å), 12.0 Tl–Tl (3.80 Å) and 12.0 Yb–Yb (3.80 Å) bonds per nm², for the two new faces together.", "The slab is bare and stoichiometric. A learned potential (PET-OMat) chose its cut and starting positions, from which r²SCAN relaxed it. A reconstruction may have been missed, and no other thickness was tried.", "The values leave out spin–orbit coupling.", "The remaining notes are on the crystal's structure and ground state.", "r²SCAN binds trivalent Yb too weakly, by about 0.6 eV for each Yb atom beyond its usual error, and divalent YbCl₂ by 0.4, in our tests against measurement. It also puts Yb's filled 4f levels too high, which narrows the gap of a compound of divalent Yb or closes it."], "caution": "The crystal's structure or ground state is in some doubt; see the notes after the results.", "values": {"surface_energy_J_per_m2": 0.87, "work_function_eV": 3.48, "tensile_surface_stress_averaged_over_directions_N_per_m": 1.0, "outer_atoms_move_out_from_slab_middle_A": {"Tl": -0.09}}, "structure": {"cell": {"a": 3.8}, "sites": [["Yb", "1a", 0, 0, 0], ["Tl", "1b", 0.5, 0.5, 0.5]], "relaxed_in": "r²SCAN", "starting_structure": "a measured one from the Crystallography Open Database", "slab": {"atoms": 28, "thickness_A": 15.4, "surface_cell": {"a": 5.37, "b": 9.31, "gamma": 90.0}}}, "ground_state": {"method": "r²SCAN", "program": "dft", "energy_above_hull_meV_per_atom": 0, "magnetic_order": "none"}, "notes_on_the_results": {"notes": ["Another cut of this face gives 0.88 J/m², as the mean of its two sides.", "The remaining notes are on the crystal's structure and ground state.", "Spin–orbit coupling takes the ground state's density of states at the Fermi level from 0.71 to 1.44 per eV per atom. So large a change may come from a sharp peak, and is then unreliable."]}, "run_times": {"this_property": ["The learned potential PET-OMat, first guess at the structure, which DFT may not use (2 atoms): 8 s on 4 vCPUs (AMD EPYC).", "The learned potential PET-OMat, screening and relaxations of candidate slabs, 3 runs (at most 112 atoms): from 20 s (1 face) to 62 s (8 faces) on 16 vCPUs (AMD EPYC), summing to 1.8 min.", "r²SCAN relaxation in a fixed cell, 4 runs (cell with vacuum): from 10 s (12 atoms, 70 k-points, 4 steps) to 35 s (28 atoms, 28 k-points, 5 steps) on 16 vCPUs, summing to 76 s.", "r²SCAN relaxation in a fixed cell (8 atoms, 100 k-points, cell with vacuum, 4 steps): 47 s on 4 vCPUs (Intel Xeon).", "r²SCAN single point, 4 runs (cell with vacuum): from 13 s (12 atoms, 165 k-points) to 37 s (28 atoms, 66 k-points) on 16 vCPUs (AMD EPYC), summing to 99 s.", "r²SCAN single point, 6 runs: from 17 s (2 atoms, 4,050 k-points) to 1.9 min (4 atoms, 1,980 k-points) on 4 vCPUs (Intel Xeon), summing to 5.3 min.", "Together these used 1.7 vCPU-hours.", "These runs were for 5 cuts of its faces together."]}}